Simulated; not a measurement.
{"formula": "Mg2PdCu", "space_group": "P4/mmm", "property": "orbital make-up of the electronic states", "method": {"name": "r²SCAN, with Löwdin's projections of the states", "program": "our DFT code", "known_error": "In our tests on 61 crystals, our DFT code and VASP agreed within 0.05 eV on a centre and 1 point on a share nine times in ten, but another choice of orbitals often changes a share by 10 to 60% of itself, and typically moves a centre by 0.1 eV, or by 0.3 for an early metal's d and 0.7 for a metal's p."}, "notes": ["Our DFT code projects the states on free atoms' orbitals, made orthogonal by Löwdin's method, and our own script averages over energy, so counts and shares are approximate.", "A shell's centre is the mean energy of the middle 80% of its filled states, over all its element's atoms, and its marks are the means around their 10% and 90% points. Its count includes its share of the bonds, so a formally empty shell has one too.", "Energies are from the Fermi level, and states are counted down to −12 eV. A shell may have gaps between its marks, so its centre is a mean and needn't be a level. Weight in a distant band can pull a mark far out, and the centre too.", "Densities of states are of both spins, and are converged to about 5%, except beside narrow peaks and in dips. Those at the Fermi level are averaged over about 0.1 eV, so beside a steep edge they take in its tail."], "caution": "Some of these results are doubtful; see the notes after them.", "values": {"filled_shells": {"Pd 4d": {"electrons_per_atom": 9.7, "centre_eV": -3.27, "lower_mark_eV": -4.4, "upper_mark_eV": -2.2}, "Cu 3d": {"electrons_per_atom": 9.9, "centre_eV": -3.09, "lower_mark_eV": -3.8, "upper_mark_eV": -2.5}}, "states_at_the_fermi_level_per_eV_per_atom": 0.34, "mean_states_per_eV_per_atom_in_ranges_from_the_fermi_level": {"−1.5 to 0 eV": 0.32, "−0.3 to 0 eV": 0.34, "0 to 0.3 eV": 0.34, "0 to 1.5 eV": 0.28}, "shares_at_the_fermi_level_percent": {"Pd 4d": 12, "Cu 3d": 4, "the rest": 83}, "states_at_the_fermi_level_per_eV_per_atom_of_its_element": {"Pd 4d": 0.16, "Cu 3d": 0.061}}, "structure": {"cell": {"a": 4.438, "c": 3.15}, "sites": [["Mg", "2e", 0, 0.5, 0.5], ["Pd", "1a", 0, 0, 0], ["Cu", "1c", 0.5, 0.5, 0]], "relaxed_in": "r²SCAN", "starting_structure": "a calculated one from the Alexandria database"}, "ground_state": {"method": "r²SCAN", "program": "our DFT code", "energy_above_hull_meV_per_atom": 36, "magnetic_order": "none"}, "notes_on_the_results": {"notes": ["Within 1.5 eV of the Fermi level the density of states, per eV and atom and averaged over about 0.1 eV, is highest (0.42) at −0.90 eV. Within 1.5 eV of the Fermi level it is lowest (0.20) at −1.45 eV.", "The rest of the states lies in shells that aren't named, such as most elements' outer s, or in no orbital, as between the atoms. At the Fermi level it is so large that the named shells are a poor description. Most metals' empty p shells aren't projected on, so their neighbours' counts and shares take in part of that weight."]}, "run_times": {"this_property": ["Our DFT code, r²SCAN single point with density of states (4 atoms, 704 k-points, 4,725-point k-mesh for the density of states): 30 s on 4 vCPUs (Intel Xeon)."]}}